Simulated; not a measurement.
{"formula": "BiB3O6", "space_group": "C2", "property": "band gap", "method": {"name": "HSE06, without phonons or spin–orbit coupling, but for the values that name the coupling", "program": "dft", "known_error": "In our tests on 56 compounds of Tl, Pb or Bi, HSE06 without spin–orbit coupling missed the measured gap by 0.5 eV on average, and was usually too wide."}, "notes": ["The change that spin–orbit coupling makes to the gap is from HSE06 made self-consistent with it.", "In our tests on 16 gaps under 4 eV, HSE06 with the coupling was 0.2 eV narrower than measured on average, and it can be 1 eV narrower in an ionic crystal.", "Coordinates of k are in the reciprocal axes of the conventional cell.", "The remaining notes are on the crystal's structure and ground state.", "A real form can lie above another if it is made at high pressure or temperature. DFT can also misrank two forms, as r²SCAN puts rutile above anatase, and hcp Co above bcc."], "structure": {"cell": {"a": 7.089, "b": 5.08, "c": 6.546, "beta": 105.25}, "sites": [["Bi", "2a", 0, 0, 0], ["B", "2b", 0, 0.7147, 0.5], ["B", "4c", 0.2485, 0.5587, 0.3051], ["O", "4c", 0.0928, 0.8896, 0.6829], ["O", "4c", 0.1478, 0.549, 0.452], ["O", "4c", 0.2084, 0.7035, 0.1227]], "relaxed_in": "r²SCAN", "starting_structure": "a calculated one from the Materials Project"}, "values": {"band_gap_eV": 5.29, "gap_type": "indirect", "valence_top_at": "zone-boundary point k = (1, 0, −0.5)", "conduction_bottom_at": "zone-boundary point k = (0, 0, 0.5)", "least_direct_gap_eV": 5.85, "least_direct_gap_at": "zone-boundary point k = (1, 0, 0)", "band_gap_with_spin_orbit_eV": 4.86, "least_direct_gap_with_spin_orbit_eV": 5.14}, "measured": ["Measured: band gap 4.55 eV (single crystal)."], "ground_state": {"method": "r²SCAN", "program": "dft", "energy_above_hull_meV_per_atom": 12, "band_gap_eV": 4.42, "band_gap_with_spin_orbit_eV": 4.0, "magnetic_order": "none"}, "notes_on_the_results": {"notes": ["The remaining notes are on the crystal's structure and ground state.", "The crystal's relaxation began in space group P1 with 10 atoms in the primitive cell, and ended within 0.03 Å of the higher symmetry of space group C2.", "The crystal lies 12 meV per atom above another structure of this formula, one from the Materials Project in space group Pca2_1."]}, "run_times": {"this_property": ["HSE06 single point with band energies, 2 runs (10 atoms): 11 s (32 k-points, bands at 2 k-points) and 14 s (60 k-points, bands at 8 k-points) on 16 vCPUs (AMD EPYC).", "HSE06+SOC single point with band energies (10 atoms, 32 k-points, bands at 2 k-points): 42 s on 16 vCPUs (AMD EPYC).", "Together these used 18 vCPU-minutes."]}}